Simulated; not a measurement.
{"series": "Core levels of the products of the adsorption of AlMe3 on Si(111)", "what_changes": "how the surface is ended", "about": "These values are gathered from the members' own records, and the series may have further members that aren't given here. A pair of members is compared in the methods that have both. The methods disagree on it if two put it in opposite orders, each by more than any stated margin, and it's otherwise too close to tell if one is within that margin. Signs are counted likewise. A percentage is null where the mean size is within the margin. Agreement between methods doesn't show that they're right.", "quantities": [{"quantity": "Al 2p3/2 binding energy from the clean face's vacuum level, in eV", "methods_and_checks": ["Plane-wave PAW DFT in VASP 6.6.1, as the difference of total energies with and without a core hole, corrected on a surface for the hole's periodic images. Each functional takes the same structure, which r²SCAN+rVV10 in our DFT code relaxed, mostly from a learned potential's proposal. Each element's binding energies are tied to one measured line, so the functionals' agreement on their size shows little, and it's their changes between members that test them. The runs have a frozen core, and on our test molecules r²SCAN's 2p shifts of Al, Si, P and S were on average 6 to 7% larger than all-electron PySCF's, by up to 0.6 eV, and some metals' were off by as large a share or more. A small shift whose initial- and final-state parts nearly cancel can be off by a larger one. A member with unlike atoms of an element gives the sort that its note names. Unless the quantity names an element, that atom can be of another element from one member to the next, as the one that binds comes first. Outside metals each face has its own zero, its vacuum level, so a change of binding energy between faces includes that of their potentials, and spectra wouldn't show it as it stands. Members can differ in their site and coverage, and their own records have the known errors."], "members": [{"member": "bare Si(111), with adatoms and rest atoms (2×2)", "note": "2p3/2 of Al in C2H6Al, bonded to 2 C, and to 2 Si of the surface; its sort is unchecked against measurements", "r²SCAN": 76.88, "HSE06": 76.8, "PBEsol": 76.91}, {"member": "Si(111), with one Cl on each top Si atom", "note": "2p3/2 of Al in C2H6Al, bonded to 2 C, and to Cl of the surface; its sort is unchecked against measurements", "r²SCAN": 79.27, "HSE06": 79.27, "PBEsol": 79.12}], "agreement": {"margin": 0.1, "all methods": {"on_each_member's_sign": {"agree": 2, "disagree": 0}, "on_each_pair's_order": {"agree": 1, "disagree": 0}}, "HSE06 against r²SCAN": {"on_each_member's_sign": {"agree": 2, "disagree": 0}, "on_each_pair's_order": {"agree": 1, "disagree": 0}, "mean_difference": -0.04, "mean_absolute_difference_as_percent_of_the_mean_size": 0.1, "mean_absolute_difference_in_changes_between_members_as_percent_of_their_mean_size": 3.3}, "PBEsol against r²SCAN": {"on_each_member's_sign": {"agree": 2, "disagree": 0}, "on_each_pair's_order": {"agree": 1, "disagree": 0}, "mean_difference": -0.06, "mean_absolute_difference_as_percent_of_the_mean_size": 0.1, "mean_absolute_difference_in_changes_between_members_as_percent_of_their_mean_size": 7.5}}}, {"quantity": "shift from free AlMe3's Al bonded to 3 C, in eV", "methods_and_checks": ["Plane-wave PAW DFT in VASP 6.6.1, as the difference of total energies with and without a core hole, corrected on a surface for the hole's periodic images. Each functional takes the same structure, which r²SCAN+rVV10 in our DFT code relaxed, mostly from a learned potential's proposal. Each element's binding energies are tied to one measured line, so the functionals' agreement on their size shows little, and it's their changes between members that test them. The runs have a frozen core, and on our test molecules r²SCAN's 2p shifts of Al, Si, P and S were on average 6 to 7% larger than all-electron PySCF's, by up to 0.6 eV, and some metals' were off by as large a share or more. A small shift whose initial- and final-state parts nearly cancel can be off by a larger one. A member with unlike atoms of an element gives the sort that its note names. Unless the quantity names an element, that atom can be of another element from one member to the next, as the one that binds comes first. Outside metals each face has its own zero, its vacuum level, so a change of binding energy between faces includes that of their potentials, and spectra wouldn't show it as it stands. Members can differ in their site and coverage, and their own records have the known errors."], "members": [{"member": "bare Si(111), with adatoms and rest atoms (2×2)", "note": "2p3/2 of Al in C2H6Al, bonded to 2 C, and to 2 Si of the surface; counted from free AlMe3's Al bonded to 3 C; its sort is unchecked against measurements", "r²SCAN": -2.46, "HSE06": -2.51, "PBEsol": -2.41}, {"member": "Si(111), with one Cl on each top Si atom", "note": "2p3/2 of Al in C2H6Al, bonded to 2 C, and to Cl of the surface; counted from free AlMe3's Al bonded to 3 C; its sort is unchecked against measurements", "r²SCAN": -0.07, "HSE06": -0.03, "PBEsol": -0.19}], "agreement": {"margin": 0.1, "all methods": {"on_each_member's_sign": {"agree": 1, "disagree": 0, "too_close_to_tell": 1}, "on_each_pair's_order": {"agree": 1, "disagree": 0}}, "HSE06 against r²SCAN": {"on_each_member's_sign": {"agree": 1, "disagree": 0, "too_close_to_tell": 1}, "on_each_pair's_order": {"agree": 1, "disagree": 0}, "mean_difference": -0.005, "mean_absolute_difference_as_percent_of_the_mean_size": 3.6, "mean_absolute_difference_in_changes_between_members_as_percent_of_their_mean_size": 3.8}, "PBEsol against r²SCAN": {"on_each_member's_sign": {"agree": 1, "disagree": 0, "too_close_to_tell": 1}, "on_each_pair's_order": {"agree": 1, "disagree": 0}, "mean_difference": -0.035, "mean_absolute_difference_as_percent_of_the_mean_size": 6.7, "mean_absolute_difference_in_changes_between_members_as_percent_of_their_mean_size": 7.1}}}, {"quantity": "C 1s binding energy from the clean face's vacuum level, in eV", "methods_and_checks": ["Plane-wave PAW DFT in VASP 6.6.1, as the difference of total energies with and without a core hole, corrected on a surface for the hole's periodic images. Each functional takes the same structure, which r²SCAN+rVV10 in our DFT code relaxed, mostly from a learned potential's proposal. Each element's binding energies are tied to one measured line, so the functionals' agreement on their size shows little, and it's their changes between members that test them. The runs have a frozen core, and on our test molecules r²SCAN's 2p shifts of Al, Si, P and S were on average 6 to 7% larger than all-electron PySCF's, by up to 0.6 eV, and some metals' were off by as large a share or more. A small shift whose initial- and final-state parts nearly cancel can be off by a larger one. A member with unlike atoms of an element gives the sort that its note names. Unless the quantity names an element, that atom can be of another element from one member to the next, as the one that binds comes first. Outside metals each face has its own zero, its vacuum level, so a change of binding energy between faces includes that of their potentials, and spectra wouldn't show it as it stands. Members can differ in their site and coverage, and their own records have the known errors."], "members": [{"member": "bare Si(111), with adatoms and rest atoms (2×2)", "note": "1s of C in CH3, bonded to 3 H, and to Si of the surface; its sort is unchecked against measurements", "r²SCAN": 288.56, "HSE06": 288.52, "PBEsol": 288.6}, {"member": "Si(111), with one Cl on each top Si atom", "note": "1s of C in CH3, bonded to 3 H, and to Si of the surface; its sort is unchecked against measurements", "r²SCAN": 289.22, "HSE06": 289.27, "PBEsol": 289.16}], "agreement": {"margin": 0.1, "all methods": {"on_each_member's_sign": {"agree": 2, "disagree": 0}, "on_each_pair's_order": {"agree": 1, "disagree": 0}}, "HSE06 against r²SCAN": {"on_each_member's_sign": {"agree": 2, "disagree": 0}, "on_each_pair's_order": {"agree": 1, "disagree": 0}, "mean_difference": 0.005, "mean_absolute_difference_as_percent_of_the_mean_size": 0.0, "mean_absolute_difference_in_changes_between_members_as_percent_of_their_mean_size": 13.6}, "PBEsol against r²SCAN": {"on_each_member's_sign": {"agree": 2, "disagree": 0}, "on_each_pair's_order": {"agree": 1, "disagree": 0}, "mean_difference": -0.01, "mean_absolute_difference_as_percent_of_the_mean_size": 0.0, "mean_absolute_difference_in_changes_between_members_as_percent_of_their_mean_size": 15.2}}}, {"quantity": "shift from free AlMe3's C bonded to 3 H and Al, in eV", "methods_and_checks": ["Plane-wave PAW DFT in VASP 6.6.1, as the difference of total energies with and without a core hole, corrected on a surface for the hole's periodic images. Each functional takes the same structure, which r²SCAN+rVV10 in our DFT code relaxed, mostly from a learned potential's proposal. Each element's binding energies are tied to one measured line, so the functionals' agreement on their size shows little, and it's their changes between members that test them. The runs have a frozen core, and on our test molecules r²SCAN's 2p shifts of Al, Si, P and S were on average 6 to 7% larger than all-electron PySCF's, by up to 0.6 eV, and some metals' were off by as large a share or more. A small shift whose initial- and final-state parts nearly cancel can be off by a larger one. A member with unlike atoms of an element gives the sort that its note names. Unless the quantity names an element, that atom can be of another element from one member to the next, as the one that binds comes first. Outside metals each face has its own zero, its vacuum level, so a change of binding energy between faces includes that of their potentials, and spectra wouldn't show it as it stands. Members can differ in their site and coverage, and their own records have the known errors."], "members": [{"member": "bare Si(111), with adatoms and rest atoms (2×2)", "note": "1s of C in CH3, bonded to 3 H, and to Si of the surface; counted from free AlMe3's C bonded to 3 H and Al; its sort is unchecked against measurements", "r²SCAN": -0.89, "HSE06": -0.96, "PBEsol": -0.94}, {"member": "Si(111), with one Cl on each top Si atom", "note": "1s of C in CH3, bonded to 3 H, and to Si of the surface; counted from free AlMe3's C bonded to 3 H and Al; its sort is unchecked against measurements", "r²SCAN": -0.23, "HSE06": -0.21, "PBEsol": -0.38}], "agreement": {"margin": 0.1, "all methods": {"on_each_member's_sign": {"agree": 2, "disagree": 0}, "on_each_pair's_order": {"agree": 1, "disagree": 0}}, "HSE06 against r²SCAN": {"on_each_member's_sign": {"agree": 2, "disagree": 0}, "on_each_pair's_order": {"agree": 1, "disagree": 0}, "mean_difference": -0.025, "mean_absolute_difference_as_percent_of_the_mean_size": 8.0, "mean_absolute_difference_in_changes_between_members_as_percent_of_their_mean_size": 13.6}, "PBEsol against r²SCAN": {"on_each_member's_sign": {"agree": 2, "disagree": 0}, "on_each_pair's_order": {"agree": 1, "disagree": 0}, "mean_difference": -0.1, "mean_absolute_difference_as_percent_of_the_mean_size": 17.9, "mean_absolute_difference_in_changes_between_members_as_percent_of_their_mean_size": 15.2}}}, {"quantity": "shift from the substrate's own line, of a surface atom that the species has changed, in eV", "methods_and_checks": ["Plane-wave PAW DFT in VASP 6.6.1, as the difference of total energies with and without a core hole, corrected on a surface for the hole's periodic images. Each functional takes the same structure, which r²SCAN+rVV10 in our DFT code relaxed, mostly from a learned potential's proposal. Each element's binding energies are tied to one measured line, so the functionals' agreement on their size shows little, and it's their changes between members that test them. The runs have a frozen core, and on our test molecules r²SCAN's 2p shifts of Al, Si, P and S were on average 6 to 7% larger than all-electron PySCF's, by up to 0.6 eV, and some metals' were off by as large a share or more. A small shift whose initial- and final-state parts nearly cancel can be off by a larger one. A member with unlike atoms of an element gives the sort that its note names. Unless the quantity names an element, that atom can be of another element from one member to the next, as the one that binds comes first. Outside metals each face has its own zero, its vacuum level, so a change of binding energy between faces includes that of their potentials, and spectra wouldn't show it as it stands. Members can differ in their site and coverage, and their own records have the known errors."], "members": [{"member": "bare Si(111), with adatoms and rest atoms (2×2)", "note": "2p3/2 of surface Si bonded to 3 Si, and to C of the species; its sort is unchecked against measurements", "r²SCAN": 0.06, "HSE06": 0.05, "PBEsol": 0.05}, {"member": "Si(111), with one Cl on each top Si atom", "note": "2p3/2 of surface Si bonded to 3 Si, and to C of the species; its sort is unchecked against measurements", "r²SCAN": 0.12, "HSE06": 0.1, "PBEsol": 0.09}], "agreement": {"margin": 0.1, "all methods": {"on_each_member's_sign": {"agree": 0, "disagree": 0, "too_close_to_tell": 2}, "on_each_pair's_order": {"agree": 0, "disagree": 0, "too_close_to_tell": 1}}, "HSE06 against r²SCAN": {"on_each_member's_sign": {"agree": 0, "disagree": 0, "too_close_to_tell": 2}, "on_each_pair's_order": {"agree": 0, "disagree": 0, "too_close_to_tell": 1}, "mean_difference": -0.015, "mean_absolute_difference_as_percent_of_the_mean_size": null, "mean_absolute_difference_in_changes_between_members_as_percent_of_their_mean_size": null}, "PBEsol against r²SCAN": {"on_each_member's_sign": {"agree": 0, "disagree": 0, "too_close_to_tell": 2}, "on_each_pair's_order": {"agree": 0, "disagree": 0, "too_close_to_tell": 1}, "mean_difference": -0.02, "mean_absolute_difference_as_percent_of_the_mean_size": null, "mean_absolute_difference_in_changes_between_members_as_percent_of_their_mean_size": null}}}]}